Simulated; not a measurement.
{"formula": "RbBiZnS3", "space_group": "P2_1/m", "property": "orbital make-up of the electronic states", "method": {"name": "r²SCAN+rVV10, with Löwdin's projections of the states", "program": "our DFT code", "known_error": "In our tests on 61 crystals, our DFT code and VASP agreed within 0.05 eV on a centre and 1 point on a share nine times in ten, but another choice of orbitals often changes a share by 10 to 60% of itself, and typically moves a centre by 0.1 eV, or by 0.3 for an early metal's d and 0.7 for a metal's p."}, "notes": ["Our DFT code projects the states on free atoms' orbitals, made orthogonal by Löwdin's method, and our own script averages over energy, so counts and shares are approximate.", "A shell's centre is the mean energy of the middle 80% of its filled states, over all its element's atoms, and its marks are the means around their 10% and 90% points. Its count includes its share of the bonds, so a formally empty shell has one too.", "In our tests against measurement (in arXiv:1505.05245 and arXiv:2007.11150), r²SCAN put the d states of Zn and Cd 1.6 to 3.2 eV too high.", "Energies are from the valence-band top, and states are counted down to −17 eV. A shell may have gaps between its marks, so its centre is a mean and needn't be a level. Weight in a distant band can pull a mark far out, and the centre too.", "The shares of the highest filled and the lowest empty state are means over any states that are degenerate with them. Those within 0.3 eV can differ, since a flatter band nearby can outweigh that state.", "The rest of the states lies in shells that aren't named, such as most elements' outer s, or in no orbital, as between the atoms. Most metals' empty p shells aren't projected on, so their neighbours' counts and shares take in part of that weight.", "These states are calculated without spin–orbit coupling, which would split Bi 6p and Rb 4p.", "The remaining notes are on the crystal's structure and ground state.", "Without spin–orbit coupling, the gap in r²SCAN+rVV10 of a compound of Pb, Bi or Po can be far wider than the real one, as it is in PbTe and Bi₂Te₃.", "With spin–orbit coupling a gap in r²SCAN+rVV10 is usually too narrow, so it needn't be nearer the real one than the gap without."], "structure": {"cell": {"a": 9.222, "b": 4.018, "c": 9.409, "beta": 105.1}, "sites": [["Rb", "2e", 0.1822, 0.25, 0.2271], ["Bi", "2e", 0.6572, 0.25, 0.1397], ["Zn", "2e", 0.0871, 0.25, 0.6056], ["S", "2e", 0.1316, 0.25, 0.8596], ["S", "2e", 0.5624, 0.25, 0.8531], ["S", "2e", 0.8244, 0.25, 0.4817]], "relaxed_in": "r²SCAN+rVV10", "starting_structure": "a calculated one from the Alexandria database"}, "values": {"filled_shells": {"Rb 4p": {"electrons_per_atom": 6.0, "centre_eV": -10.18, "lower_mark_eV": -10.3, "upper_mark_eV": -10.0}, "Bi 6s": {"electrons_per_atom": 2.0, "centre_eV": -9.55, "lower_mark_eV": -13.3, "upper_mark_eV": -2.4}, "Bi 6p": {"electrons_per_atom": 2.2, "centre_eV": null, "lower_mark_eV": null, "upper_mark_eV": -1.8}, "Zn 3d": {"electrons_per_atom": 10.0, "centre_eV": -6.07, "lower_mark_eV": -6.3, "upper_mark_eV": -5.5}, "S 3p": {"electrons_per_atom": 5.0, "centre_eV": -1.85, "lower_mark_eV": -4.5, "upper_mark_eV": -0.4}}, "shares_within_0.3_eV_of_the_valence_band_top_percent": {"S 3p": 84, "Bi 6s": 10, "Bi 6p": 2, "Zn 3d": 1, "the rest": 3}, "shares_within_0.3_eV_of_the_conduction_band_bottom_percent": {"Bi 6p": 60, "S 3p": 15, "Bi 6s": 1, "the rest": 24}, "shares_of_the_highest_filled_state_percent": {"S 3p": 85, "Bi 6s": 10, "Zn 3d": 1, "Bi 6p": 1, "the rest": 3}, "shares_of_the_lowest_empty_state_percent": {"Bi 6p": 58, "S 3p": 12, "Bi 6s": 1, "the rest": 28}}, "ground_state": {"method": "r²SCAN+rVV10", "program": "our DFT code", "energy_above_hull_meV_per_atom": 37, "magnetic_order": "none"}, "notes_on_the_results": {"notes": ["Part of Bi 6p lies far down, among the s bands, which pull its lower mark down to −11.9 eV, and can pull its centre too, which comes out at −4.02 eV, so neither is given as a value.", "The highest energy at which Rb 4p holds most of the states is −10.03 eV, and the next band begins 0.10 eV above that."]}, "run_times": {"this_property": ["Our DFT code, r²SCAN+rVV10 single point with density of states (12 atoms, 54 k-points, 588-point k-mesh for the density of states): 42 s on 16 vCPUs (Intel Xeon)."]}}